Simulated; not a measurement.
{"conductor": "Cu (fcc)", "boundary": "Σ5 (210)[001] symmetric tilt boundary", "disorientation_deg": 36.9, "guest": "Sc", "series": ["The resistance that guests add to the Σ5 (210)[001] symmetric tilt boundary of Cu (fcc)", "The resistance that Sc adds to conductors' grain boundaries"], "method": "Landauer transmission at zero bias between two semi-infinite perfect crystals, from plane-wave PAW DFT in our DFT code, in r²SCAN, PBEsol and LAK (the meta-GGA of Lebeda, Aschebrock and Kümmel), all on one structure. The junction's potential comes from a slab of 61 atoms, with about 15 Å or more of each crystal, k-points that span 38 Å or more, a Gaussian smearing of 0.1 eV and no search for lower electronic states. Each crystal's potential comes from a bulk run of its own. The plane waves fade out smoothly around 450 eV in r²SCAN, 360 eV in PBEsol and 570 eV in LAK. The conductance per area, G, is averaged over the electrons' energies at 300 K, with the atoms at rest, and is summed over 1,540 inequivalent k-points in r²SCAN, which the program refined. With G₁ and G₂ the perfect crystals' ballistic conductances, the specific resistance is 1/G − (1/G₁ + 1/G₂)/2, a formula that takes the arriving electrons' directions to be randomised. 1 fΩ m² is 10⁻¹⁵ Ω m². Those sizes and methods are of the cell with 7.0 guests per nm². The clean boundary has the same cutoffs, in its own repeat.", "structure_found_by": "The clean boundary is flat, ordered and at 0 K. 1,082 trials on interatomic potentials, ranked by the learned potential PET-MAD, proposed its forms. r²SCAN relaxed the best in a periodic bicrystal, whose boundaries are about 12 Å apart, and this is the lowest that ended soundly, or the simplest that ties with it. It was then set between two perfect crystals at r²SCAN's lattice, which were held at the offset of that bicrystal's grains, and r²SCAN relaxed the 19 Å between them again, in a slab with about 7 Å or more of each. At 1.17 guests per nm², a learned potential proposed the guest's sites, r²SCAN relaxed 6 of them, and the lowest sound one was taken. Each denser cell starts from that site in a smaller repeat, with no new search, so it needn't be the lowest form at its coverage, and whether it would form wasn't calculated. Every cell was relaxed as a bicrystal with guests at one of its two boundaries, whose grains could part and slide, and then between perfect crystals as the clean one was. The guests are an ordered array, and not a random one. The dilute guest had no moment over 0.1 μB, so no cell has spin.", "tests": "On 15 ordered grain boundaries in 11 conductors, 25 Å of each crystal in the slab changed the resistance by at most 0.5%. Relaxing a region about 10 Å thicker around each of those boundaries changed its resistance by at most 2%. As a second code, SIESTA with TBtrans repeated 200 of our smaller ordered boundaries in PBEsol, on the same structures and by the same formula. Of those, 95 had a guest, and 183 were drawn at random. It gave no result on 2 more. Our DFT code's whole resistance differed from SIESTA's by a median 1.3%, and by at most 20%. In seven null tests, in which the guest was the host's own atom in a shaken supercell, the resistance came within 1.5% of the clean boundary's, and our margin for a real change is twice that. Without the refined run, what the guests add in the main method moved by a median 0.2% of the clean boundary's resistance, and by at most 3%, in 51 cells of 19 cases. A null test at copper's coherent twin was then 3.6% off, so without that run the margin is 7% at a boundary that reflects under a tenth.", "lab_check": "We found no usable measurement of what a known amount of an impurity adds to a boundary's resistance. On elemental metals' clean boundaries this method missed its lab check, as in earlier studies, since real polycrystals resisted up to several times as much.", "the_dilute_site": {"about": "In r²SCAN, PBEsol and RPBE, on r²SCAN's structures, scaled to each method's lattice, at a fixed length and at 0 K. A negative energy favours the boundary over the guest's lowest site in the bulk. In 20 tests, twice the area moved such an energy by about 0.04 eV on average (3 to 6% of the mean size), and by 0.2 eV at most. The lab check above isn't of these energies.", "sort": "in place of Cu", "distance_from_the_boundary's_plane_A": 1.21, "segregation_energy_eV": {"r²SCAN": -0.89, "PBEsol": -0.87, "RPBE": -0.74}}, "by_coverage": [{"guests_per_nm2": 1.17, "guests'_spacing_along_their_rows_and_between_those_A": [8.8, 9.8], "doubts": ["Some of these results are doubtful; see the notes after them."], "results": {"r²SCAN": {"specific_resistance_fOhm_m2": 0.225, "conductance_per_fOhm_m2": 0.9182, "perfect_crystal's_ballistic_conductance_per_fOhm_m2": 1.16, "percent_of_channels_reflected": 20.7, "program's_estimate_of_the_k_sum's_error_in_the_conductance_percent": 0.7}, "PBEsol": {"specific_resistance_fOhm_m2": 0.225, "conductance_per_fOhm_m2": 0.9196, "perfect_crystal's_ballistic_conductance_per_fOhm_m2": 1.16, "percent_of_channels_reflected": 20.7, "program's_estimate_of_the_k_sum's_error_in_the_conductance_percent": 0.6}, "LAK": {"specific_resistance_fOhm_m2": 0.228, "conductance_per_fOhm_m2": 0.9136, "perfect_crystal's_ballistic_conductance_per_fOhm_m2": 1.15, "percent_of_channels_reflected": 20.9, "program's_estimate_of_the_k_sum's_error_in_the_conductance_percent": 0.6}}, "clean_boundary's_specific_resistance_fOhm_m2": {"r²SCAN": 0.141, "PBEsol": 0.139, "LAK": 0.145}, "added_resistance_fOhm_m2": {"r²SCAN": 0.084, "PBEsol": 0.086, "LAK": 0.083}, "added_as_percent_of_the_clean": {"r²SCAN": 59, "PBEsol": 62, "LAK": 57}, "agreement": "All 3 methods with a value have it raise the resistance, by 57% to 62%.", "in_r²SCAN": {"guest's_neighbours_within_1.25_times_its_shortest_bonds_A": {"Cu": [2.59, 2.59, 2.65, 2.72, 2.73, 2.78, 2.79, 2.8, 2.91, 2.93, 2.96, 2.99, 3.0, 3.0, 3.05]}, "widening_over_the_clean_boundary_A": 0.03, "grains'_slide_from_the_start_A": 0.43, "largest_change_in_a_distance_under_3.5_A_from_the_start_A": 0.31, "guest's_Bader_charge_e": 1.61}, "notes_on_the_results": {"doubts": ["From its start at the searched site the grains slid by 0.4 Å, and neighbours' distances changed by up to 0.3 Å. So the boundary has changed its form, and the added resistance includes that.", "In r²SCAN and PBEsol and LAK this cell or the clean one lacks the second, refined self-consistent run, so their difference is less sure."]}}, {"guests_per_nm2": 7.0, "guests'_spacing_along_their_rows_and_between_those_A": [3.6, 4.0], "doubts": ["Some of these results are doubtful; see the notes after them."], "results": {"r²SCAN": {"specific_resistance_fOhm_m2": 0.51, "conductance_per_fOhm_m2": 0.7283, "perfect_crystal's_ballistic_conductance_per_fOhm_m2": 1.16, "percent_of_channels_reflected": 37.1, "program's_estimate_of_the_k_sum's_error_in_the_conductance_percent": 0.7}, "PBEsol": {"specific_resistance_fOhm_m2": 0.5, "conductance_per_fOhm_m2": 0.7344, "perfect_crystal's_ballistic_conductance_per_fOhm_m2": 1.16, "percent_of_channels_reflected": 36.7, "program's_estimate_of_the_k_sum's_error_in_the_conductance_percent": 0.6}, "LAK": {"specific_resistance_fOhm_m2": 0.535, "conductance_per_fOhm_m2": 0.714, "perfect_crystal's_ballistic_conductance_per_fOhm_m2": 1.16, "percent_of_channels_reflected": 38.2, "program's_estimate_of_the_k_sum's_error_in_the_conductance_percent": 0.6}}, "clean_boundary's_specific_resistance_fOhm_m2": {"r²SCAN": 0.141, "PBEsol": 0.139, "LAK": 0.145}, "added_resistance_fOhm_m2": {"r²SCAN": 0.369, "PBEsol": 0.361, "LAK": 0.39}, "added_as_percent_of_the_clean": {"r²SCAN": 261, "PBEsol": 259, "LAK": 269}, "agreement": "All 3 methods with a value have it raise the resistance, by 259% to 269%.", "in_r²SCAN": {"guest's_neighbours_within_1.25_times_its_shortest_bonds_A": {"Cu": [2.35, 2.43, 2.43, 2.81, 2.81, 2.81, 2.81, 2.82, 2.82, 2.98, 2.98, 2.99, 2.99]}, "widening_over_the_clean_boundary_A": 0.21, "grains'_slide_from_the_start_A": 0.83, "largest_change_in_a_distance_under_3.5_A_from_the_start_A": 0.44, "guest's_Bader_charge_e": 1.55}, "notes_on_the_results": {"doubts": ["From its start at the searched site the grains slid by 0.8 Å, and neighbours' distances changed by up to 0.4 Å. So the boundary has changed its form, and the added resistance includes that.", "In r²SCAN and PBEsol and LAK this cell or the clean one lacks the second, refined self-consistent run, so their difference is less sure."]}}], "the_boundary": {"about": "In r²SCAN, for the clean boundary in the periodic bicrystal. A bond joins atoms within 3.05 Å. An atom is disturbed if its neighbours lie, as a root mean square, over a tenth of the shortest bond from their places in either grain.", "lattice_constants_A": [3.576, 3.576, 3.576], "energy_J_m2": 0.999, "excess_volume_A3_per_A2": 0.35, "repeat's_area_A2": 14.3, "the_boundary's_plane_is": "a mirror", "disturbed_atoms_per_nm2": 35.0, "net_bonds_missing_per_nm2": 21.0, "shortest_distances_A": {"bicrystal": {"Cu–Cu": 2.27}, "bulk": {"Cu–Cu": 2.53}}}, "structure_at_7.0_guests_per_nm2": {"guest's_place_among_the_atoms_between_counted_from_0": 10, "repeat_in_the_plane_A": [[3.5757, 0.0, 0.0], [-1.7878, 3.9977, 0.0]], "lower_crystal": {"fills_the_heights_below_A": 2.984, "vectors_A": [[-3.5757, 0.0, 0.0], [-1.7878, -3.9977, 0.0], [-1.7878, -1.5991, 0.7995]], "atoms_A": [["Cu", 0.89, 0.821, 5.783]]}, "atoms_between_A": [["Cu", 0.89, 1.623, 3.382], ["Cu", 2.678, 0.026, 4.188], ["Cu", -0.898, 2.429, 4.987], ["Cu", 0.89, 0.83, 5.785], ["Cu", 0.89, 3.23, 6.598], ["Cu", 2.678, 1.627, 7.374], ["Cu", 0.89, 0.033, 8.216], ["Cu", 0.89, 2.457, 8.976], ["Cu", 2.678, 0.833, 9.765], ["Cu", 0.89, 1.586, 11.239], ["Sc", -0.898, 3.232, 11.237], ["Cu", 2.678, 0.841, 12.713], ["Cu", 0.89, 2.468, 13.502], ["Cu", 0.89, 0.05, 14.259], ["Cu", 2.677, 1.65, 15.103], ["Cu", 0.89, 3.259, 15.877], ["Cu", 0.89, 0.86, 16.692], ["Cu", -0.898, 2.464, 17.486], ["Cu", 2.677, 0.064, 18.287], ["Cu", 0.89, 1.669, 19.091], ["Cu", -0.898, 3.27, 19.891], ["Cu", 2.677, 0.876, 20.687], ["Cu", 0.89, 2.479, 21.496]], "upper_crystal": {"fills_the_heights_above_A": 21.891, "vectors_A": [[3.5757, 0.0, 0.0], [1.7878, 3.9977, 0.0], [1.7878, 1.5991, 0.7995]], "atoms_A": [["Cu", 0.89, 4.08, 18.293]]}}, "run_times": ["r²SCAN relaxation between two leads, in our DFT code, 2 runs (41 atoms): 29 to 182 s each on 16 vCPUs (AMD EPYC, Intel Xeon).", "r²SCAN relaxation of a bicrystal and its third vector, in our DFT code (180 atoms): 341 s on 32 vCPUs (Intel Xeon).", "r²SCAN relaxation of a bicrystal and its third vector, in our DFT code (180 atoms): 12 s on one H200.", "r²SCAN relaxation between two leads, in our DFT code (246 atoms): 1,271 s on 32 vCPUs (AMD EPYC 9755).", "r²SCAN transmission in our DFT code (366 atoms): 474 s on one H100.", "PBEsol transmission in our DFT code (366 atoms): 435 s on one H100.", "LAK transmission in our DFT code (366 atoms): 660 s on one H100.", "r²SCAN transmission in our DFT code, 2 runs (61 atoms): 501 to 1,209 s each on 16 vCPUs (Intel Xeon).", "PBEsol transmission in our DFT code, 2 runs (61 atoms): 640 to 720 s each on 16 vCPUs (Intel Xeon).", "LAK transmission in our DFT code, 2 runs (61 atoms): 407 to 892 s each on 16 vCPUs (AMD EPYC).", "r²SCAN relaxation of a bicrystal and its third vector, in our DFT code, 2 runs (30 atoms): 8 to 48 s each on 16 vCPUs (AMD EPYC)."]}